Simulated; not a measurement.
{"formula": "Ba5Pd2Ag", "space_group": "I4/mcm", "property": "Bader charges", "method": {"name": "r²SCAN, with Bader's analysis of the density", "program": "our DFT code", "known_error": "In our tests on over 100 crystals, our DFT code's and VASP's mean charges of an element differed by 0.01 e in the median, and by about 0.3 e at most, in perchlorates, where our DFT code's match a calculation with all the electrons."}, "notes": ["A Bader charge is not an oxidation state: in a salt it's usually smaller, and in an alloy it also counts how the atoms share the space.", "Our own script averages the atoms' charges, and gives any maximum of the density on a bond between two like atoms of a non-metal or metalloid to those atoms.", "Electrons between the atoms, as in an electride, count as an atom's unless the density has a maximum there."], "values": {"mean_charges_e": {"Ba": 0.94, "Pd": -1.51, "Ag": -1.66}, "mean_basin_volumes_Å3": {"Ba": 35.3, "Pd": 36.1, "Ag": 51.7}}, "structure": {"cell": {"a": 8.595, "c": 16.259}, "sites": [["Ba", "4c", 0, 0, 0], ["Ba", "16l", 0.1709, 0.6709, 0.1349], ["Pd", "8h", 0.3802, 0.8802, 0], ["Ag", "4a", 0, 0, 0.25]], "relaxed_in": "r²SCAN", "starting_structure": "a calculated one from the Alexandria database"}, "ground_state": {"method": "r²SCAN", "program": "our DFT code", "energy_above_hull_meV_per_atom": 25, "magnetic_order": "none"}, "run_times": {"this_property": ["Our DFT code, r²SCAN single point with Bader charges (16 atoms, 147 k-points): 46 s on 4 vCPUs (Intel Xeon)."]}}